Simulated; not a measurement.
{"formula": "Ca3Fe2N4", "space_group": "Imm2", "property": "refractive index and optical absorption", "method": {"name": "r²SCAN by independent particles, moved to HSE06's gap, without excitons, local fields, phonons or spin–orbit coupling", "program": "dft", "known_error": "We have no test on magnets, and in our tests on 54 other crystals with direct gaps over 1.2 eV, it missed the refractive index measured below the gap by 3% on average."}, "notes": ["HSE06 can open a false gap in a magnetic chalcogenide, pnictide or intermetallic compound of V, Cr, Fe, Co or Ni that is really a metal, or make a real gap far too wide: in one of our tests three times the measured one.", "The onsets share the error of HSE06's gap. In our tests on 44 magnetic insulators of 3d metals, HSE06 missed the measured gap, mostly an edge of absorption, by 0.7 eV on average, and was usually too wide.", "The remaining notes are on the crystal's structure and ground state.", "r²SCAN can choose the wrong magnetic order, or give one to a crystal that really has none."], "caution": "Some of these results are doubtful; see the notes after them.", "structure": {"cell": {"a": 4.822, "b": 10.27, "c": 5.906}, "sites": [["Ca", "2a", 0, 0, 0], ["Ca", "4d", 0, 0.3124, 0.2837], ["Fe", "4d", 0, 0.3846, 0.806], ["N", "2b", 0, 0.5, 0.0287], ["N", "2b", 0, 0.5, 0.5681], ["N", "4d", 0, 0.2211, 0.87]], "relaxed_in": "r²SCAN", "starting_structure": "a calculated one from the Materials Project"}, "values": {"refractive_index_at_long_wavelengths": 2.51, "electronic_permittivity": 6.3, "refractive_index_at_589_nm": 2.89, "refractive_index_at_589_nm_by_polarisation": {"along a": 2.5, "along b": 3.41, "along c": 2.67}, "birefringence_at_long_wavelengths": 0.694, "birefringence_at_589_nm": 0.909, "abbe_number": null, "onset_of_direct_absorption_at_1_per_μm_eV": 2.22, "onset_above_band_gap_eV": 0.12, "onset_of_direct_absorption_at_10_per_μm_eV": 2.51, "direct_absorption_at_589_nm_per_μm": 0, "efficiency_of_an_ideal_solar_cell_0.5_μm_thick_by_direct_absorption_percent": 17.4}, "ground_state": {"method": "r²SCAN", "program": "dft", "energy_above_hull_meV_per_atom": 88, "magnetic_order": "antiferromagnetic"}, "notes_on_the_results": {"notes": ["Every transition is moved up by 1.27 eV, which makes the least direct gap 2.13 eV, as in HSE06. The band gap in HSE06 is 2.10 eV, and without phonons nothing is absorbed between the two.", "The transition across r²SCAN's least direct gap is forbidden or nearly so: its Kane energy 2|p|²/m is under 0.01 eV. The first transition at that point whose mean Kane energy is 1 eV or more lies 1.91 eV higher.", "The polarisations' onsets lie close together: their spread, from where one reaches 1 per μm to where all do, is 0.04 eV.", "Up to 9 eV, the mean ε₂, smoothed, has peaks of 3.8 at 2.9 eV, 12 at 4.3 eV and 4.2 at 6.9 eV.", "The mean index rises by 0.3755 from 656 to 486 nm, for an Abbe number of 5.0, which doesn't count, since the crystal absorbs at or near those wavelengths.", "Sunlight (AM1.5G) offers 12.5 mA/cm² above the band gap of 2.10 eV, of which a film 500 nm thick on a mirror, with no reflection at its front, absorbs 10.5. With only the radiative loss of a perfect absorber with that gap, a film's efficiency would be 17.4%. That is as uncertain as the absorption near the edge.", "The shift exceeds the gap that it corrects, so the strength of the absorption near the edge is uncertain. Where that absorption is strong, the index is uncertain too, even at long wavelengths. In a magnet one shift for all transitions is crude, and those within an ion's own shell, which colour many such crystals, are missing.", "The order of its spins splits polarisations that the given structure makes alike, so the spread of the onsets is unsure, and the birefringence may owe something to that order.", "The remaining notes are on the crystal's structure and ground state.", "Without a U, the gap in r²SCAN of a compound with moments on an open d shell can be several times too narrow."]}, "run_times": {"this_property": ["HSE06 single point with band energies (18 atoms, 24 k-points, bands at 3 k-points, spin-polarised): 49 s on 16 vCPUs (AMD EPYC).", "r²SCAN single point with independent-particle optics, 2 runs (18 atoms, 128 k-points, spin-polarised): 63 s (1 k-point for the optics, 75 empty bands) and 14 min (110 empty bands) on 16 vCPUs (AMD EPYC).", "Together these used 4.3 vCPU-hours."]}}